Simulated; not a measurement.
{"formula": "MnZr2TaO8", "space_group": "C2/m", "property": "effective masses", "method": {"name": "r²SCAN+U without spin–orbit coupling or phonons, as the bare bands' conductivity masses, averaged over each edge's carriers at 300 K", "program": "The DFT code and BoltzTraP2 26.3.1", "known_error": "We have no test on magnets, whose masses depend strongly on the functional and the U."}, "notes": ["A carrier's mass is the harmonic mean over directions.", "The distance to the next band is the least at one k-point, among the states within 0.1 eV of the edge.", "A density-of-states mass is that of one band with both spins which would hold as many carriers.", "The moments are held in their order, which a real crystal may have lost at 300 K. Another order, even of nearly the same energy, can halve or double a heavy mass.", "These masses can depend strongly on the U, and with the same U two codes differed by a quarter in one of our tests. Real carriers in such a crystal may hop as small polarons, which are left out.", "Coordinates of k are in the reciprocal axes of the conventional cell.", "The remaining notes are on the crystal's structure and ground state.", "In our tests on oxides, the gap in r²SCAN with a U missed measured ones by 0.5 eV on average, and was about as often too wide as too narrow.", "r²SCAN+U can choose the wrong magnetic order, or give one to a crystal that really has none."], "caution": "Some of these results are doubtful; see the notes after them.", "structure": {"cell": {"a": 6.813, "b": 6.64, "c": 6.401, "beta": 92.61}, "sites": [["Mn", "2a", 0, 0, 0], ["Zr", "4i", 0.4939, 0, 0.2451], ["Ta", "2c", 0, 0, 0.5], ["O", "4g", 0, 0.2953, 0], ["O", "4h", 0, 0.2986, 0.5], ["O", "4i", 0.1769, 0, 0.252], ["O", "4i", 0.205, 0, 0.7226]], "relaxed_in": "r²SCAN+U (U = 1.7 eV on Mn)", "starting_structure": "a calculated one from the Alexandria database"}, "values": {"electron_mass_mₑ": 1.6, "electron_masses_by_direction_mₑ": {"along b": 0.69, "at 21° from the normal to the ab plane": 3.0, "at 21° from [10−1]": 24}, "electron_density_of_states_mass_mₑ": 2.0, "effective_density_of_conduction_states_at_300_K_per_cm3": 7.2e+19, "conduction_bottom_at": "zone-boundary point k = (1, 0, 0)", "distance_to_the_next_conduction_band_of_its_spin_eV": 2.13, "distance_to_the_conduction_bottom_of_the_other_spin_eV": 1.69, "hole_mass_mₑ": 2.8, "hole_masses_by_direction_mₑ": {"at 10° from [10−1]": 1.6, "along b": 3.6, "at 13° from [101]": 6.2}, "hole_density_of_states_mass_mₑ": 3.2, "effective_density_of_valence_states_at_300_K_per_cm3": 1.4e+20, "valence_top_at": "near k = (0.01, 0.63, −0.48)", "distance_to_the_next_valence_band_of_its_spin_eV": 0.6, "distance_to_the_valence_top_of_the_other_spin_eV": 0.4}, "ground_state": {"method": "r²SCAN+U", "program": "dft", "energy_above_hull_meV_per_atom": 56, "magnetic_order": "ferromagnetic", "kind_of_order_is_decided_in_this_method": false}, "notes_on_the_results": {"notes": ["The gap of these bands, 1.36 eV, is well under HSE06's, 2.69, but HSE06 can overstate the gaps of such compounds, so either may be the nearer.", "The remaining notes are on the crystal's structure and ground state.", "The magnetic order is undecided, since the lowest states are too close to rank with confidence."]}, "run_times": {"this_property": ["r²SCAN+U single point with band energies, 6 runs (12 atoms, 256 k-points, spin-polarised): from 16 s (bands at 260 k-points) to 33 s (bands at 320 k-points) on 16 vCPUs, summing to 2.3 min.", "BoltzTraP2, band interpolation and Boltzmann transport (12 atoms, 4 bands, 623 irreducible k-points): 9 s on 4 vCPUs (Intel Xeon).", "Together these used 37 vCPU-minutes."]}}